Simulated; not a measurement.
{"material": "amorphous Sb₂₅As₂₃Ge₁₂Se₄₀", "nominal_atomic_percent": {"As": 23.0, "Ge": 12.0, "Sb": 25.0, "Se": 40.0}, "how_its_cells_were_made": "A learned potential (a NEP) cooled 6 melts of about 100 atoms (starting temperature 1200 K) at 0.7 K/ps, under 0.3 GPa, and another, PET-MAD, annealed them. VASP, in r²SCAN+rVV10 without spin, then relaxed each glass's atoms and volume at 0 K. The melts were cooled under a load, which was chosen to bring six trial glasses near their measured densities. So fast a quench leaves more disorder than a real glass has, and the composition may really crystallise or unmix.", "cell": "Number 1 of 6. One cell's values scatter about the glass's.", "atoms_in_the_cell": {"As": 23, "Ge": 12, "Sb": 25, "Se": 40}, "structure": {"method": "A learned potential's quench, last relaxed in r²SCAN+rVV10 by our DFT code.", "cubic_cell_side_angstrom": 14.414, "positions_angstrom": {"As": [[8.99, 8.83, 3.24], [0.25, 13.62, 2.08], [0.24, 11.67, 9.32], [13.23, 5.87, 8.41], [13.56, 7.54, 12.2], [1.81, 13.56, 8.8], [11.25, 4.98, 7.19], [5.6, 8.65, 5.29], [3.21, 8.98, 4.55], [4.68, 5.75, 2.85], [4.78, 2.64, 11.23], [6.86, 8.74, 1.94], [10.15, 6.25, 11.25], [3.81, 4.8, 13.84], [10.73, 13.23, 9.6], [11.08, 8.49, 5.95], [0.18, 6.23, 13.95], [6.12, 11.12, 5.09], [9.65, 10.22, 7.12], [3.0, 7.17, 13.74], [5.17, 0.64, 9.85], [2.87, 7.38, 2.68], [12.5, 5.31, 0.45]], "Ge": [[12.52, 5.85, 10.77], [0.83, 6.1, 3.33], [2.01, 7.69, 6.29], [10.45, 2.36, 4.39], [9.04, 4.2, 10.41], [5.05, 8.79, 7.74], [7.57, 3.32, 13.42], [12.58, 12.43, 14.22], [10.77, 9.68, 1.73], [3.73, 13.48, 3.39], [12.82, 8.19, 7.67], [6.02, 10.96, 2.64]], "Sb": [[1.04, 7.98, 10.34], [8.77, 11.11, 4.69], [4.31, 1.27, 7.35], [9.41, 11.4, 11.04], [7.02, 9.11, 13.69], [13.1, 13.15, 10.91], [1.49, 4.26, 12.49], [4.19, 10.89, 10.7], [9.35, 6.84, 7.14], [0.62, 11.66, 3.95], [0.72, 2.9, 7.78], [1.43, 10.56, 11.47], [12.58, 6.51, 2.9], [6.56, 12.06, 13.66], [6.78, 2.71, 7.27], [12.75, 2.64, 13.49], [3.43, 3.67, 1.78], [9.51, 8.43, 9.58], [9.32, 1.14, 1.47], [6.72, 3.13, 4.43], [7.9, 0.07, 9.76], [6.37, 4.68, 10.22], [3.25, 13.62, 11.05], [13.76, 0.86, 4.54], [10.11, 6.37, 13.99]], "Se": [[9.24, 4.38, 4.6], [3.87, 11.59, 1.84], [8.25, 3.58, 1.25], [3.19, 3.42, 8.37], [1.53, 1.67, 5.7], [3.14, 6.8, 11.36], [7.47, 12.55, 1.62], [12.32, 11.05, 12.32], [11.97, 1.82, 6.16], [0.89, 5.69, 5.69], [0.39, 9.34, 6.92], [2.24, 0.48, 2.18], [0.79, 2.04, 13.76], [4.98, 5.0, 5.13], [13.12, 3.55, 10.98], [11.25, 12.03, 1.74], [0.5, 12.22, 0.14], [2.64, 12.56, 5.27], [7.96, 0.42, 7.18], [10.28, 3.28, 8.58], [5.86, 1.71, 13.21], [3.48, 7.0, 8.0], [4.42, 9.12, 14.05], [6.57, 8.36, 9.47], [4.0, 10.92, 8.1], [0.89, 4.01, 2.26], [5.59, 0.13, 4.14], [8.84, 0.66, 4.01], [6.91, 5.49, 12.67], [8.81, 13.12, 12.87], [10.92, 12.26, 7.4], [11.67, 0.16, 13.65], [12.11, 9.32, 9.61], [0.29, 0.92, 9.43], [12.97, 8.96, 2.26], [10.3, 8.99, 13.88], [11.61, 2.07, 2.3], [13.38, 12.9, 5.51], [7.37, 11.98, 9.43], [9.48, 2.61, 12.14]]}}, "density": {"method": "The volume that VASP's r²SCAN+rVV10 gave after the learned potential's quench.", "known_error": "It was about 4% under the measured density in 32 chalcogenide glasses and films.", "g_per_cm3": 4.88}, "thermal_conductivity": {"method": "Calculated by the harmonic theory of Allen and Feldman, in r²SCAN+rVV10 without spin, by our plane-wave PAW DFT code. That relaxed the cell's atoms again at its volume, to 0.003 eV/Å, and found its force constants by perturbation theory, at 300 eV and Γ. They were interpolated to 4×4×4 wavevectors, with the long-ranged forces of the Born charges. A mode's diffusivity sums its couplings to the others by the heat flux, and we gave that sum's delta function a Gaussian's standard deviation of 0.39 meV, which is four spacings of the lower half of the modes. The modes have Bose–Einstein statistics, and the structure is frozen at every temperature. Anharmonicity, the long free paths of sound waves, any electrons' heat and a film's interfaces are left out.", "known_error": "It usually reads low, and it failed its check on changes. For about 35 chalcogenide glasses and films at room temperature, it gave a median of about 0.75 of the measured value, and 0.6 to 1.15 for eight in ten. Most bulk selenides read about 0.7, as did Ge₂Sb₂Te₅, the best-measured film, while one laboratory's films and two Te-rich glasses mostly read high. It followed the changes among bulk Ge–Ga–Se glasses, but among like tellurides it did worse than assuming none. Other temperatures are unchecked, and many such glasses soften or crystallise below 600 K.", "cautions": ["Some of these results are doubtful; see the notes after them."], "at_300_k_w_per_m_k": 0.152, "along_x_y_and_z_at_300_k_w_per_m_k": [0.169, 0.132, 0.153], "by_temperature_w_per_m_k": {"100 K": 0.138, "150 K": 0.146, "200 K": 0.149, "250 K": 0.151, "300 K": 0.152, "400 K": 0.152, "500 K": 0.153, "600 K": 0.153}, "notes_on_the_results": {"cautions": ["In this cell, some interpolated modes away from Γ are imaginary, and are left out."]}}, "dielectric_response": {"method": "Perturbation theory in r²SCAN+rVV10 by our DFT code, on one shifted k-point, with the ions' part from the harmonic modes at Γ. One soft mode can dominate that part in a cell.", "known_error": "These weren't checked against measurements, and defect levels in a quenched cell's gap can inflate them. In 99 chalcogenide cells the electronic constant was a median 6% above that of a method in VASP, and the static one 9%. In this cell, the program warned that the k-points may be too few for this response.", "electronic_dielectric_constant": 11.2, "static_dielectric_constant": 19.0, "mean_born_charges_e": {"As": -0.03, "Ge": 2.35, "Sb": 1.81, "Se": -1.82}}, "run_times": ["r²SCAN+rVV10 relaxation, perturbation theory with a field and Allen–Feldman sums in our DFT code (100 atoms): 1,224 s on 16 vCPUs (AMD EPYC)."]}